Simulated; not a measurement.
{"formula": "ErTiSi", "space_group": "P4/nmm", "property": "surface energy and work function", "of": {"face": "(1 0 0)", "termination": "ErTiSi, with ErTiSi at 2.00 Å beneath it as cut"}, "method": {"name": "r²SCAN on a slab", "program": "our DFT code", "known_error": "In our r²SCAN tests on four faces of Fe and Ni, work functions were 0.25 to 1.0 eV too low, and Fe's mean surface energy matched measurement; other magnets' are untested."}, "notes": ["The slab was started in the crystal's magnetic order, and no other was tried at the face.", "The surface stress is rough: in our test on one face of a metal, it went from 0.8 to 1.9 N/m with the mesh and the thickness.", "The moments are sizes, for each element's outermost atoms, however deep those lie. Each is within a sphere whose radius is about 0.4 of its atom's shortest bond, so a change in that bond at the face changes the value by that alone.", "The slab is bare and stoichiometric. A learned potential (PET-OMat) chose its cut and starting positions, from which r²SCAN relaxed it. A reconstruction may have been missed, and no other thickness was tried.", "The remaining notes are on the crystal's structure and ground state.", "Er is calculated as trivalent, with its 4f electrons held in the core, so their moment and levels are left out. Its PAW file is pslibrary's, regenerated with an added f projector that was set by agreement with VASP.", "r²SCAN can give a metal moments that are too large, or that the real one lacks, and can choose the wrong order."], "values": {"surface_energy_J_per_m2": 1.73, "work_function_eV": 3.58, "tensile_surface_stress_averaged_over_directions_N_per_m": 1.4, "outer_atoms_move_out_from_slab_middle_A": {"Er": -0.04, "Ti": -0.08, "Si": -0.16}, "moment_within_spheres_of_topmost_atoms_μB": {"Ti": 0.84}, "their_moment_within_spheres_in_the_crystal_μB": {"Ti": 0.67}}, "structure": {"origin_choice": 2, "cell": {"a": 3.993, "c": 7.561}, "sites": [["Er", "2c", 0.25, 0.25, 0.3481], ["Ti", "2a", 0.75, 0.25, 0], ["Si", "2c", 0.25, 0.25, 0.7588]], "relaxed_in": "r²SCAN", "starting_structure": "a calculated one from the Materials Project", "slab": {"atoms": 18, "thickness_A": 12.0, "surface_cell": {"a": 3.99, "b": 7.56, "gamma": 90.0}}}, "ground_state": {"method": "r²SCAN", "program": "our DFT code", "energy_above_hull_meV_per_atom": 0, "magnetic_order_without_4f_moments": "ferromagnetic"}, "notes_on_the_results": {"notes": ["The cut breaks 13.2 Er–Si (2.94 Å), 6.6 Er–Er (3.64 Å), 6.6 Er–Ti (3.30 Å), 6.6 Ti–Si (2.70 Å) and 6.6 Ti–Ti (2.82 Å) bonds per nm², for the two new faces together."]}, "run_times": {"this_property": ["The learned potential PET-OMat, first guess at the structure, which DFT may not use (6 atoms): 8 s on 4 vCPUs (AMD EPYC).", "The learned potential PET-OMat, screening and relaxations of candidate slabs, 3 runs (at most 96 atoms): from 27 s (1 face) to 62 s (12 faces) on 16 vCPUs, summing to 2.1 min.", "Our DFT code, r²SCAN relaxation in a fixed cell, 4 runs (spin-polarised, cell with vacuum): from 15 s (12 atoms, 100 k-points, 4 steps) to 2.5 min (18 atoms, 50 k-points, 6 steps) on 16 vCPUs (AMD EPYC), summing to 4.8 min.", "Our DFT code, r²SCAN single point, 7 runs (spin-polarised): from 17 s (6 atoms, 1,764 k-points) to 4.0 min (18 atoms, 98 k-points, cell with vacuum) on 16 vCPUs, summing to 9.4 min.", "Together these used 4.4 vCPU-hours.", "These runs were for 4 cuts of its faces together."]}}